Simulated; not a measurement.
{"series": "Planar faults in hcp Be", "what_changes": "the fault or slip", "about": "These values are gathered from the members' own records, and the series may have further members that aren't given here. A pair of members is compared in the methods that have both. The methods disagree on it if two put it in opposite orders, each by more than any stated margin, and it's otherwise too close to tell if one is within that margin. Signs are counted likewise. A percentage is null where the mean size is within the margin. Agreement between methods doesn't show that they're right.", "quantities": [{"quantity": "the fault's energy, in mJ/m²", "methods_and_checks": [{"for": ["I1 stacking fault on (0 0 0 1)", "I2 stacking fault on (0 0 0 1)", "I3 (T2) stacking fault on (0 0 0 1)", "extrinsic stacking fault on (0 0 0 1)", "inclusion of four cubically stacked layers on (0 0 0 1)"], "about": "r²SCAN relaxed a member in our DFT code, with plane waves and PAW, and any other functional is a single point on that structure, scaled to its own volume but for HSE06 and TASK. Against measured intrinsic faults in eight fcc metals, three of them from compilations, the median error was 7% (11 mJ/m²) in r²SCAN, 9% in PBEsol and 21% in RPBE. Other stackings weren't checked, nor any hcp metal but Co."}, {"for": ["coherent twin boundary on (1 0 -1 1)", "coherent twin boundary on (1 0 -1 2)"], "about": "r²SCAN relaxed a member in our DFT code, with plane waves and PAW, and any other functional is a single point on that structure, scaled to its own volume but for HSE06 and TASK. Boundaries of this sort haven't been checked against measurements."}], "members": [{"member": "I1 stacking fault on (0 0 0 1)", "r2SCAN": 240.0, "PBEsol": 229.0, "RPBE": 230.0, "LDA": 230.0}, {"member": "I2 stacking fault on (0 0 0 1)", "r2SCAN": 531.0, "PBEsol": 501.0, "RPBE": 507.0, "LDA": 499.0}, {"member": "I3 (T2) stacking fault on (0 0 0 1)", "r2SCAN": 478.0, "PBEsol": 455.0, "RPBE": 456.0, "LDA": 458.0}, {"member": "coherent twin boundary on (1 0 -1 1)", "r2SCAN": 460.0, "PBEsol": 450.0, "RPBE": 422.0, "LDA": 475.0, "r2SCAN in VASP": 461.0}, {"member": "coherent twin boundary on (1 0 -1 2)", "r2SCAN": 718.0, "PBEsol": 703.0, "RPBE": 663.0, "LDA": 743.0}, {"member": "extrinsic stacking fault on (0 0 0 1)", "r2SCAN": 835.0, "PBEsol": 785.0, "RPBE": 797.0, "LDA": 780.0}, {"member": "inclusion of four cubically stacked layers on (0 0 0 1)", "r2SCAN": 1145.0, "PBEsol": 1074.0, "RPBE": 1093.0, "LDA": 1065.0}], "agreement": {"margin": 2.0, "all methods": {"on_each_member's_sign": {"agree": 7, "disagree": 0}, "on_each_pair's_order": {"agree": 20, "disagree": 1}}, "PBEsol against r2SCAN": {"on_each_member's_sign": {"agree": 7, "disagree": 0}, "on_each_pair's_order": {"agree": 21, "disagree": 0}, "mean_difference": -30.0, "mean_absolute_difference_as_percent_of_the_mean_size": 4.8, "mean_absolute_difference_in_changes_between_members_as_percent_of_their_mean_size": 7.4}, "RPBE against r2SCAN": {"on_each_member's_sign": {"agree": 7, "disagree": 0}, "on_each_pair's_order": {"agree": 21, "disagree": 0}, "mean_difference": -34.1, "mean_absolute_difference_as_percent_of_the_mean_size": 5.4, "mean_absolute_difference_in_changes_between_members_as_percent_of_their_mean_size": 5.6}, "LDA against r2SCAN": {"on_each_member's_sign": {"agree": 7, "disagree": 0}, "on_each_pair's_order": {"agree": 20, "disagree": 1}, "mean_difference": -22.4, "mean_absolute_difference_as_percent_of_the_mean_size": 5.4, "mean_absolute_difference_in_changes_between_members_as_percent_of_their_mean_size": 12.9}}}]}